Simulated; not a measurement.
{"material": "amorphous SiO₂/largely crystalline HfO₂ with an oxide layer of 50% Sn and 50% W, at 10.9×10¹⁴ cations/cm²", "family": "thinner and thicker dipole layers between amorphous silica and largely crystalline hafnia", "design": {"dopant": "W", "codopant": "Sn", "share": 50, "cations": 12}, "added_cations_1e14_per_cm2": {"Sn": 5.44, "W": 5.44}, "method": "Learned potentials made this structure. NEP89 quenched the two films, and PET-MAD relaxed them, and then, with every mass set to 25 u, melted the middle of the stack at 5000 K, held it at 3200 K for 4.5 ps, cooled it to 1400 K in 9 ps and then to 100 K, and relaxed it. r²SCAN at 500 eV (PAW, Γ point, dipole correction) then relaxed it for up to 12 steps, towards 0.12 eV/Å. Atoms tagged 0 stayed where the potentials put them, and those tagged 2 moved as one body. The undoped stacks' and crystalline oxides' values were calculated beforehand in the DFT code, with the same PAW files. A threshold shift is the vacuum step of a blank, which is the same stack with a layer of HfO₂, less this stack's. The blank's layer has as many cations as this one. What HSE06 adds to the blank is taken from a blank with eight. No cell was tested for whether bonds still join the silica to the hafnia.", "check_against_measurements": "At this dose the method failed its check. With La, Al and Y, mean shifts from the blank were 0.37 V off, where predicting no shift gives 0.29, though the three came out in the measured order. From the stack with no layer, which wasn't the check's zero, they were 0.20 V off. The measured values were interpolated or scaled from other doses, and the other elements and quantities are unchecked at this one. No measured shift was compared for Sn. No measured shift was compared for W.", "limits": "There is no silicon channel, gate metal or fixed charge, and the layer was put at the interface by hand. The potentials have no explicit long-range electrostatics. PET-MAD's energies favour large dipoles more than r²SCAN's do, so it probably exaggerates differences between layers. The slab's free faces can set its gap. The melt's height is fixed by an assumed volume for each oxide, which the added thickness mostly repeats.", "note": "This is one small glass. Its step scatters from glass to glass by 0.6 to 1.2 V, depending on the layer, so only the mean of many is a prediction. A state's shares are as the DFT code divides it among the atoms, and another division would give other shares.", "zero_of_the_shifts": "The blank only adds HfO₂ to HfO₂, which should shift nothing, yet its vacuum step lies 0.41 ± 0.05 V from that of the stack with no layer, for an unknown cause. So the zero of these shifts is unsure by about that much, and those from the blank were mostly more negative than the measured ones.", "threshold_shift_of_all_cells_V": {"mean": -0.424, "standard_error": 0.084, "cells": 115, "mean_from_the_stack_with_no_layer": -0.031}, "r2SCAN": {"vacuum_step_hafnia_less_silica_eV": -1.932, "slab_gap_eV": 2.886, "highest_filled_state_shares": {"O": 0.96, "Si": 0.0, "Hf": 0.02, "Sn": 0.01, "W": 0.01}, "lowest_empty_state_shares": {"O": 0.38, "Si": 0.0, "Hf": 0.07, "Sn": 0.0, "W": 0.55}, "threshold_shift_V": 0.137, "largest_force_left_eV_per_angstrom": 0.08, "dopants": {"Sn": {"effective_coordination_number": 5.05, "oxygen_bond_angstrom": 2.026, "share_of_its_oxygens_on_Si": 0.23, "share_of_its_oxygens_on_Hf": 0.37}, "W": {"effective_coordination_number": 4.77, "oxygen_bond_angstrom": 1.85, "share_of_its_oxygens_on_Si": 0.17, "share_of_its_oxygens_on_Hf": 0.38}}, "Si_O_Si_bridges": 42, "oxygens_on_one_Si": 12, "O_O_bonds": 0}, "structure_from_the_learned_potentials": {"cell_angstrom": [10.5, 10.5, 32.0], "elements": "O O O O O O O O O O Si O O Si O Si O Si Si Si O O Si O Si Si O O O O O O O O O Si Si Si Si O O O O Si Si Si Si O O O O O O Si O Si Si Si O Si Si O O O Si O O O O O O O O O Hf O O Hf O O O O Hf Hf O Hf Hf O O O O O O O Hf Hf Hf O O O Hf O O O O Hf O O O O O Hf Hf O O O O Hf O O O Hf Hf O O Hf Hf O O O Hf O Hf O O Hf Hf O Hf O Hf O O O Sn O O O O O O Sn Sn O Sn O W O O O O O O O O O O O O W W O Sn O O O O O W O W Sn O O O W", "tags": "111111010110011001101100110001111110100000001100101011010100010101000000212212122222111121121111122112211112221212222211212122112222211111212211111111111111111111111111111111111111111111", "positions_angstrom": [[2.057, 7.3, 17.016], [4.645, 6.866, 13.737], [9.349, 10.205, 11.002], [1.355, 0.032, 10.294], [10.058, 4.23, 10.526], [8.148, 5.341, 21.428], [4.453, 9.65, 6.86], [2.814, 1.314, 12.34], [8.537, 1.467, 6.412], [8.922, 6.635, 11.128], [6.35, 4.079, 14.298], [7.376, 3.233, 5.099], [0.946, 4.693, 7.101], [2.308, 5.814, 10.929], [5.651, 0.002, 10.642], [6.876, 3.673, 9.022], [5.668, 2.308, 6.624], [5.256, 10.079, 12.171], [0.92, 3.37, 10.507], [7.638, 4.477, 6.14], [7.31, 4.595, 10.204], [6.978, 2.095, 9.491], [7.037, 1.801, 5.884], [3.736, 7.984, 8.919], [9.543, 10.348, 12.648], [10.344, 10.253, 9.681], [4.227, 7.091, 6.513], [0.634, 2.072, 6.692], [2.06, 8.692, 6.994], [6.458, 9.196, 12.813], [6.134, 5.044, 15.564], [3.598, 5.716, 9.961], [5.084, 0.917, 13.076], [0.548, 2.117, 11.424], [6.969, 4.929, 13.074], [10.15, 5.696, 7.124], [7.405, 9.175, 14.133], [1.544, 3.213, 7.43], [5.978, 0.838, 9.271], [6.539, 0.26, 5.507], [0.088, 8.867, 8.826], [5.784, 6.479, 8.489], [7.687, 3.846, 7.638], [4.573, 2.698, 7.75], [3.455, 7.759, 13.113], [4.683, 6.852, 9.604], [0.469, 8.68, 7.244], [9.09, 5.178, 5.999], [5.585, 7.139, 10.939], [5.279, 3.87, 8.664], [3.931, 9.111, 12.315], [10.352, 9.984, 6.468], [0.958, 6.403, 10.238], [1.426, 0.796, 11.734], [9.738, 0.863, 8.599], [8.108, 1.407, 14.783], [5.798, 6.813, 6.882], [9.941, 5.808, 10.165], [4.536, 1.378, 8.706], [9.944, 0.983, 6.998], [3.575, 8.362, 7.33], [7.184, 7.894, 15.069], [6.461, 5.6, 6.053], [2.036, 4.259, 11.298], [6.073, 9.755, 6.723], [7.199, 0.07, 14.952], [9.519, 5.755, 8.618], [6.605, 8.215, 6.571], [3.15, 3.108, 7.089], [6.627, 10.364, 8.139], [1.504, 2.949, 9.018], [10.481, 7.232, 6.727], [4.664, 1.323, 25.084], [1.104, 7.66, 21.206], [1.162, 8.044, 26.474], [1.16, 9.298, 24.89], [6.441, 7.98, 22.702], [6.411, 5.46, 25.373], [1.258, 10.371, 21.301], [1.164, 6.572, 25.086], [6.41, 4.085, 26.843], [8.158, 9.3, 24.891], [9.912, 5.461, 25.373], [4.664, 2.792, 26.475], [6.347, 6.88, 19.482], [1.191, 3.838, 22.782], [9.85, 1.25, 21.551], [9.93, 10.417, 23.186], [8.162, 6.575, 25.083], [8.842, 9.851, 17.968], [2.96, 5.034, 16.075], [1.165, 4.047, 24.894], [3.219, 2.575, 22.51], [9.938, 2.68, 23.058], [2.858, 6.533, 21.502], [1.109, 8.957, 22.801], [4.726, 8.196, 18.958], [2.914, 1.645, 26.901], [2.912, 4.086, 26.852], [8.215, 2.48, 21.272], [8.195, 9.07, 22.727], [9.907, 1.646, 26.901], [2.914, 6.896, 26.901], [1.172, 2.312, 21.367], [3.474, 9.512, 17.965], [4.782, 3.93, 22.725], [6.407, 2.642, 23.096], [6.411, 9.336, 26.849], [8.162, 1.328, 25.075], [4.662, 6.575, 25.082], [2.921, 7.915, 23.022], [9.91, 0.21, 25.374], [6.515, 1.304, 21.61], [6.411, 6.894, 26.9], [9.912, 6.896, 26.899], [4.668, 9.299, 24.888], [4.659, 4.048, 24.892], [2.912, 0.21, 25.373], [4.331, 4.48, 18.524], [8.516, 7.853, 20.76], [1.161, 1.323, 25.09], [4.619, 9.222, 22.736], [4.664, 8.044, 26.473], [9.818, 7.864, 22.973], [2.912, 9.337, 26.842], [8.162, 2.794, 26.47], [6.454, 6.453, 21.404], [6.388, 10.437, 23.231], [8.162, 4.052, 24.888], [6.416, 1.643, 26.898], [8.161, 8.045, 26.474], [9.91, 4.088, 26.845], [6.414, 0.208, 25.373], [6.298, 9.341, 18.783], [8.112, 10.485, 21.311], [5.816, 3.152, 18.748], [8.213, 3.845, 22.811], [2.855, 10.464, 23.179], [1.162, 2.796, 26.478], [1.565, 2.129, 17.219], [2.913, 5.458, 25.378], [9.907, 9.337, 26.846], [9.988, 5.164, 23.19], [5.495, 2.883, 20.698], [7.914, 8.21, 18.819], [3.086, 6.75, 19.392], [8.55, 6.727, 17.616], [10.168, 4.767, 16.356], [2.613, 6.794, 12.146], [3.803, 1.149, 15.38], [0.657, 10.409, 12.849], [9.976, 6.398, 21.386], [1.404, 3.75, 16.169], [4.57, 0.373, 21.435], [3.101, 0.946, 17.504], [4.425, 8.13, 21.011], [3.692, 2.027, 13.881], [7.276, 2.798, 14.692], [9.471, 3.078, 18.142], [9.844, 5.462, 19.46], [2.362, 8.166, 14.296], [1.25, 5.178, 21.319], [4.474, 8.797, 15.643], [4.865, 3.449, 13.862], [2.951, 5.101, 23.227], [9.018, 1.447, 16.156], [2.17, 2.955, 14.387], [7.358, 4.39, 18.161], [1.621, 4.684, 18.253], [9.099, 4.929, 17.942], [2.717, 8.657, 16.062], [6.412, 5.182, 23.247], [7.096, 6.007, 11.483], [4.678, 5.436, 21.356], [4.8, 1.894, 17.732], [7.347, 1.584, 18.718], [1.792, 10.15, 16.22], [10.049, 1.045, 19.501], [3.071, 5.592, 17.896], [8.908, 9.113, 13.476], [8.952, 1.197, 18.075], [5.531, 6.938, 15.496], [8.922, 1.193, 13.372], [2.909, 1.245, 19.664], [4.684, 6.863, 17.319], [2.684, 1.094, 21.399]]}, "structure_after_r2SCAN": {"cell_angstrom": [10.5, 10.5, 32.0], "elements": "O O O O O O O O O O Si O O Si O Si O Si Si Si O O Si O Si Si O O O O O O O O O Si Si Si Si O O O O Si Si Si Si O O O O O O Si O Si Si Si O Si Si O O O Si O O O O O O O O O Hf O O Hf O O O O Hf Hf O Hf Hf O O O O O O O Hf Hf Hf O O O Hf O O O O Hf O O O O O Hf Hf O O O O Hf O O O Hf Hf O O Hf Hf O O O Hf O Hf O O Hf Hf O Hf O Hf O O O Sn O O O O O O Sn Sn O Sn O W O O O O O O O O O O O O W W O Sn O O O O O W O W Sn O O O W", "tags": "111111010110011001101100110001111110100000001100101011010100010101000000212212122222111121121111122112211112221212222211212122112222211111212211111111111111111111111111111111111111111111", "positions_angstrom": [[2.602, 7.458, 17.051], [4.798, 6.797, 13.582], [9.498, 10.183, 10.976], [1.463, 0.1, 10.165], [10.109, 4.258, 10.55], [8.98, 5.578, 21.176], [4.453, 9.65, 6.86], [3.043, 1.356, 12.169], [8.537, 1.467, 6.412], [8.997, 6.701, 11.064], [6.659, 4.085, 14.134], [7.376, 3.233, 5.099], [0.946, 4.693, 7.101], [2.36, 5.843, 10.927], [5.729, -0.108, 10.564], [6.876, 3.673, 9.022], [5.668, 2.308, 6.624], [5.464, 9.995, 12.106], [0.974, 3.401, 10.512], [7.638, 4.477, 6.14], [7.299, 4.601, 10.214], [6.969, 2.1, 9.511], [7.037, 1.801, 5.884], [3.736, 7.984, 8.919], [9.8, 10.322, 12.581], [10.426, 10.274, 9.636], [4.227, 7.091, 6.513], [0.634, 2.072, 6.692], [2.06, 8.692, 6.994], [6.695, 9.143, 12.738], [6.388, 4.969, 15.45], [3.674, 5.725, 10.004], [5.368, 0.902, 12.906], [0.688, 2.132, 11.434], [7.289, 5.093, 13.045], [10.15, 5.696, 7.124], [7.676, 9.16, 14.045], [1.544, 3.213, 7.43], [5.978, 0.838, 9.271], [6.539, 0.26, 5.507], [0.088, 8.867, 8.826], [5.784, 6.479, 8.489], [7.687, 3.846, 7.638], [4.573, 2.698, 7.75], [3.59, 7.751, 13.074], [4.71, 6.883, 9.603], [0.469, 8.68, 7.244], [9.09, 5.178, 5.999], [5.65, 7.224, 10.898], [5.279, 3.87, 8.664], [4.106, 9.106, 12.321], [10.352, 9.984, 6.468], [1.028, 6.409, 10.189], [1.622, 0.828, 11.618], [9.738, 0.863, 8.599], [8.387, 1.409, 14.646], [5.798, 6.813, 6.882], [10.005, 5.828, 10.142], [4.536, 1.378, 8.706], [9.944, 0.983, 6.998], [3.575, 8.362, 7.33], [7.469, 7.854, 14.95], [6.461, 5.6, 6.053], [2.086, 4.294, 11.304], [6.073, 9.755, 6.723], [7.488, 0.064, 14.857], [9.519, 5.755, 8.618], [6.605, 8.215, 6.571], [3.15, 3.108, 7.089], [6.627, 10.364, 8.139], [1.504, 2.949, 9.018], [10.481, 7.232, 6.727], [5.529, 1.497, 24.783], [1.94, 7.834, 20.958], [2.026, 8.218, 26.173], [2.024, 9.472, 24.59], [7.306, 8.179, 22.424], [7.275, 5.634, 25.072], [2.172, 10.532, 20.961], [2.029, 6.747, 24.785], [7.275, 4.259, 26.543], [9.022, 9.474, 24.59], [10.776, 5.636, 25.073], [5.528, 2.967, 26.174], [7.169, 7.098, 19.201], [2.042, 4.008, 22.488], [10.692, 1.469, 21.247], [10.806, 10.612, 22.868], [9.026, 6.75, 24.782], [9.621, 10.037, 17.752], [3.572, 5.262, 15.942], [2.029, 4.221, 24.593], [4.053, 2.767, 22.245], [10.78, 2.884, 22.765], [3.702, 6.709, 21.299], [1.961, 9.164, 22.505], [5.474, 8.374, 18.694], [3.778, 1.819, 26.6], [3.776, 4.26, 26.551], [9.072, 2.701, 20.986], [9.049, 9.275, 22.422], [10.771, 1.821, 26.6], [3.778, 7.071, 26.6], [2.02, 2.479, 21.094], [4.192, 9.693, 17.766], [5.64, 4.095, 22.417], [7.258, 2.826, 22.776], [7.276, 9.511, 26.548], [9.026, 1.502, 24.774], [5.526, 6.749, 24.781], [3.771, 8.126, 22.762], [10.774, 0.384, 25.073], [7.376, 1.511, 21.261], [7.275, 7.068, 26.6], [10.776, 7.07, 26.599], [5.532, 9.474, 24.588], [5.523, 4.222, 24.592], [3.776, 0.385, 25.073], [4.951, 4.587, 18.373], [9.37, 8.07, 20.459], [2.025, 1.497, 24.79], [5.494, 9.419, 22.45], [5.528, 8.218, 26.172], [10.658, 8.06, 22.689], [3.776, 9.512, 26.542], [9.026, 2.968, 26.169], [7.262, 6.659, 21.127], [7.254, 10.639, 22.913], [9.026, 4.226, 24.587], [7.281, 1.818, 26.597], [9.025, 8.219, 26.174], [10.774, 4.262, 26.544], [7.278, 0.382, 25.072], [7.029, 9.535, 18.471], [8.971, 10.685, 21.0], [6.505, 3.342, 18.443], [9.052, 4.045, 22.518], [3.711, 10.665, 22.887], [2.026, 2.97, 26.177], [2.355, 2.376, 17.063], [3.777, 5.632, 25.077], [10.771, 9.512, 26.545], [10.836, 5.36, 22.902], [6.28, 3.074, 20.413], [8.671, 8.44, 18.546], [3.849, 6.929, 19.233], [9.295, 6.934, 17.335], [10.896, 5.055, 16.104], [2.649, 6.855, 12.133], [4.211, 1.267, 15.159], [0.919, 10.388, 12.736], [10.81, 6.595, 21.116], [2.036, 3.939, 15.976], [5.419, 0.548, 21.133], [3.844, 1.123, 17.275], [5.296, 8.286, 20.766], [4.037, 2.083, 13.626], [7.553, 2.793, 14.509], [10.17, 3.237, 17.694], [10.561, 5.601, 19.196], [2.574, 8.199, 14.308], [2.074, 5.358, 21.039], [4.828, 8.82, 15.405], [5.22, 3.486, 13.531], [3.797, 5.283, 22.937], [9.359, 1.531, 15.948], [2.583, 3.103, 14.194], [8.074, 4.586, 17.946], [2.258, 4.835, 18.136], [9.796, 5.163, 17.671], [3.124, 8.79, 15.988], [7.251, 5.367, 22.949], [7.175, 6.1, 11.404], [5.519, 5.619, 21.076], [5.586, 2.044, 17.374], [8.072, 1.766, 18.656], [2.268, 10.308, 16.254], [10.825, 1.304, 19.208], [3.695, 5.745, 17.791], [9.182, 9.094, 13.422], [9.622, 1.409, 17.859], [5.814, 6.871, 15.262], [9.179, 1.179, 13.244], [3.776, 1.502, 19.388], [5.314, 6.978, 17.171], [3.552, 1.283, 21.118]]}, "run_times": ["melt and quench of 2 cells with the learned potential PET-MAD, 64 runs (186 atoms): 2,515 to 9,291 s each on 4 vCPUs (AMD EPYC, Intel Xeon).", "r²SCAN relaxation, 127 runs (186 atoms): 167 to 864 s each on 16 vCPUs (AMD EPYC, Intel Xeon).", "HSE06 single point, 4 runs (186 atoms): 613 to 890 s each on 16 vCPUs (AMD EPYC)."]}